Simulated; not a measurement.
{"formula": "Ca2Cu3AgAs4", "space_group": "P-4m2", "property": "electric field gradients and quadrupole couplings", "method": {"name": "r²SCAN", "program": "dft", "known_error": "In our tests on 74 crystals, 83 quadrupole couplings of various elements lay typically 10% from the measured ones, and within 25% four times in five, though small ones can be far off."}, "notes": ["The gradients are for atoms at rest. Vzz is the tensor's principal value of largest size. A coupling is the size of eQVzz/h, for the isotope's tabulated quadrupole moment Q (Stone, IAEA, INDC(NDS)-0833, 2021). A site's number counts its element's sites in the structure's order."], "caution": "Some of these results are doubtful; see the notes after them.", "values": {"sites": {"Ca": {"Vzz_1e21_V_per_m2": 0.96, "asymmetry": 0.04, "isotope": "43Ca", "quadrupole_coupling_size_MHz": 0.95, "highest_NQR_line_MHz": 0.204}, "Cu1": {"Vzz_1e21_V_per_m2": 0.16, "asymmetry": 0.0, "Vzz_axis": "along c", "isotope": "63Cu", "quadrupole_coupling_size_MHz": 0.851, "highest_NQR_line_MHz": 0.426}, "Cu2": {"Vzz_1e21_V_per_m2": -3.7, "asymmetry": 0.0, "Vzz_axis": "along c (towards a neighbouring As)", "isotope": "63Cu", "quadrupole_coupling_size_MHz": 19.7, "highest_NQR_line_MHz": 9.83}, "Ag": {"Vzz_1e21_V_per_m2": -0.97, "asymmetry": 0.0}, "As1": {"Vzz_1e21_V_per_m2": -18.4, "asymmetry": 0.0, "isotope": "75As", "quadrupole_coupling_size_MHz": 138, "highest_NQR_line_MHz": 69.2}, "As2": {"Vzz_1e21_V_per_m2": -18.1, "asymmetry": 0.0, "isotope": "75As", "quadrupole_coupling_size_MHz": 136, "highest_NQR_line_MHz": 68.2}, "As3": {"Vzz_1e21_V_per_m2": -0.78, "asymmetry": 0.0, "isotope": "75As", "quadrupole_coupling_size_MHz": 5.89, "highest_NQR_line_MHz": 2.95}}}, "structure": {"cell": {"a": 4.204, "c": 10.44}, "sites": [["Ca", "2g", 0, 0.5, 0.2482], ["Cu", "1a", 0, 0, 0], ["Cu", "2g", 0, 0.5, 0.6267], ["Ag", "1b", 0.5, 0.5, 0], ["As", "1c", 0.5, 0.5, 0.5], ["As", "1d", 0, 0, 0.5], ["As", "2g", 0, 0.5, 0.8522]], "relaxed_in": "r²SCAN", "starting_structure": "a calculated one from the Alexandria database"}, "ground_state": {"method": "r²SCAN", "program": "dft", "energy_above_hull_meV_per_atom": 48, "magnetic_order": "none"}, "notes_on_the_results": {"notes": ["At Cu1, a coarser mesh of k-points changes the gradient by 6%.", "By Löwdin's projections, Cu1's d orbitals hold 9.79 electrons, and dxy + dx²−y² − (dxz + dyz)/2 − dz² is +0.03, with z along the axis of Vzz; Cu2's d orbitals hold 9.70 electrons, and dxy + dx²−y² − (dxz + dyz)/2 − dz² is −0.01, with z along the axis of Vzz. These counts move charge from anions to cations, so they compare only between sites with like neighbours, and to about 0.03 electron. A positive imbalance makes Vzz more positive, but uneven p orbitals, which aren't counted, often outweigh it.", "At Ca, Ag, As1, As2 and As3, a coarser mesh of k-points may change the gradient by up to a quarter, or by 0.04 × 10²¹ V/m² where it is small."]}, "run_times": {"this_property": ["r²SCAN single point with electric field gradients (10 atoms, 2,250 k-points): 63 s on 16 vCPUs (Intel Xeon).", "r²SCAN single point with electric field gradients (10 atoms, 968 k-points): 47 s on 4 vCPUs (AMD EPYC).", "r²SCAN single point (10 atoms, 486 k-points): 34 s on 4 vCPUs (AMD EPYC).", "Together these used 22 vCPU-minutes."]}}